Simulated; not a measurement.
{"formula": "SrNdAgS3", "space_group": "C2/m", "property": "band gap", "method": {"name": "HSE06, without phonons or spin–orbit coupling", "program": "our DFT code", "known_error": "In our tests on 80 compounds of Cu or Ag, HSE06 missed the measured gap by 0.35 eV on average, and was usually too narrow."}, "notes": ["Real 4f levels can lie within the gap, and absorb light below it.", "Coordinates of k are in the reciprocal axes of the conventional cell.", "The remaining notes are on the crystal's structure and ground state.", "Nd is calculated as trivalent, with its 4f electrons held in the core, so their moment and levels are left out. Its PAW file is pslibrary's, regenerated with an added f projector that was set by agreement with VASP."], "structure": {"cell": {"a": 17.762, "b": 4.052, "c": 8.403, "beta": 103.79}, "sites": [["Ag", "4i", 0.023, 0, 0.7115], ["Sr", "4i", 0.3692, 0, 0.9289], ["Nd", "4i", 0.3356, 0, 0.4094], ["S", "2a", 0, 0, 0], ["S", "2d", 0, 0.5, 0.5], ["S", "4i", 0.1712, 0, 0.3551], ["S", "4i", 0.1787, 0, 0.8304]], "relaxed_in": "r²SCAN", "starting_structure": "a calculated one from the Open Quantum Materials Database"}, "values": {"band_gap_eV": 1.72, "gap_type": "indirect", "valence_top_at": "Γ", "conduction_bottom_at": "zone-boundary point k = (1, 0, 0)", "least_direct_gap_eV": 1.76, "least_direct_gap_at": "zone-boundary point k = (1, 0, 0)"}, "ground_state": {"method": "r²SCAN", "program": "our DFT code", "energy_above_hull_meV_per_atom": 9, "band_gap_eV": 1.14, "magnetic_order_without_4f_moments": "none"}, "run_times": {"this_property": ["Our DFT code, HSE06 single point with band energies (12 atoms, 80 k-points, bands at 3 k-points): 3.0 min on 16 vCPUs (AMD EPYC)."]}}